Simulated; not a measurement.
{"formula": "TlAlSiO4", "space_group": "Pnma", "property": "Seebeck coefficient against doping and temperature", "of": {"carriers": "holes"}, "method": {"name": "Boltzmann equation at a constant relaxation time, on r²SCAN's bands with spin–orbit coupling", "program": "The DFT code and BoltzTraP2 26.3.1", "known_error": "In our only tests with gaps over 1 eV in r²SCAN, on three oxides and TiCoSb, whose gaps reach 2.2 eV, it fell short of all 14 measured coefficients, typically by a third. Our checks add no k-points between the lines that a note describes, so a value can occasionally be off by several times what they show, above all where many bands cross near an edge, as in a supercell."}, "notes": ["Each mass is that of one parabolic band with as many holes and the same conductivity or Seebeck coefficient.", "The values without an axis are for grains of all orientations side by side.", "While one sign of carrier conducts, the coefficient depends on how the relaxation time changes with energy, and not on its length. The second set of values has scattering in proportion to the density of states, which in doped crystals missed measurements by more, nearly always falling short, and sometimes had the wrong sign.", "Doping only moves the Fermi level in the static crystal's bands, which is crude at 10²¹ per cm³. Phonon drag and polarons are left out, and whether the crystal can be so doped or so heated isn't calculated.", "The remaining notes are on the crystal's structure and ground state.", "The gap in r²SCAN is typically 20 to 30% too narrow, by our tests.", "With spin–orbit coupling a gap in r²SCAN is usually too narrow, so it needn't be nearer the real one than the gap without."], "caution": "Some of these results are doubtful; see the notes after them.", "structure": {"cell": {"a": 8.198, "b": 5.408, "c": 9.51}, "sites": [["Tl", "4c", 0.009, 0.25, 0.1834], ["Al", "4c", 0.3079, 0.25, 0.9124], ["Si", "4c", 0.2087, 0.25, 0.5731], ["O", "4c", 0.0148, 0.25, 0.562], ["O", "4c", 0.269, 0.25, 0.734], ["O", "8d", 0.2146, 0.5075, 0.9932]], "relaxed_in": "r²SCAN", "starting_structure": "a measured one from the Crystallography Open Database"}, "values": {"net_doping_per_cm3": [1e+18, 1e+19, 1e+20, 1e+21], "seebeck_coefficient_microvolt_per_K": {"300 K": [757, 558, 362, 178], "600 K": [824, 625, 427, 229], "900 K": [853, 654, 456, 257]}, "seebeck_coefficient_with_scattering_by_density_of_states_microvolt_per_K": {"300 K": [675, 477, 284, 131], "600 K": [787, 588, 391, 202], "900 K": [829, 630, 432, 236]}, "seebeck_coefficient_by_axis_microvolt_per_K": {"a": {"300 K": [764, 566, 369, 180], "600 K": [819, 621, 422, 223], "900 K": [843, 645, 446, 246]}, "b": {"300 K": [748, 550, 354, 176], "600 K": [827, 629, 430, 235], "900 K": [865, 666, 468, 271]}, "c": {"300 K": [750, 552, 356, 176], "600 K": [830, 631, 433, 237], "900 K": [862, 663, 465, 266]}}, "conductivity_over_relaxation_time_1e18_per_ohm_m_s": {"300 K": [0.0069, 0.069, 0.68, 6.4], "600 K": [0.0055, 0.055, 0.55, 5.2], "900 K": [0.0045, 0.045, 0.45, 4.3]}, "conductivity_over_relaxation_time_by_axis_1e18_per_ohm_m_s": {"a": {"300 K": [0.011, 0.11, 1.1, 10], "600 K": [0.0088, 0.088, 0.87, 8.4], "900 K": [0.0069, 0.069, 0.69, 6.6]}, "b": {"300 K": [0.004, 0.04, 0.39, 3.6], "600 K": [0.0031, 0.031, 0.31, 3.0], "900 K": [0.0026, 0.026, 0.26, 2.6]}, "c": {"300 K": [0.0057, 0.057, 0.56, 5.1], "600 K": [0.0046, 0.046, 0.45, 4.4], "900 K": [0.0039, 0.039, 0.38, 3.7]}}, "fermi_level_below_the_valence_band_top_eV": {"300 K": [-0.16, -0.1, -0.04, 0.03], "600 K": [-0.38, -0.26, -0.14, -0.01], "900 K": [-0.62, -0.44, -0.26, -0.07]}, "conductivity_mass_in_electron_masses": {"300 K": [4.1, 4.1, 4.1, 4.4], "600 K": [5.1, 5.1, 5.2, 5.4], "900 K": [6.3, 6.3, 6.3, 6.6]}, "seebeck_mass_in_electron_masses": {"300 K": [7.7, 7.7, 7.8, 7.9], "600 K": [6.4, 6.4, 6.4, 6.2], "900 K": [5.4, 5.4, 5.4, 5.2]}, "highest_power_factor_over_relaxation_time_1e10_W_per_m_K2_s": {"300 K": 20, "600 K": 27, "900 K": 28}, "doping_at_that_power_factor_per_cm3": {"300 K": 1e+21, "600 K": 1e+21, "900 K": 1e+21}, "seebeck_coefficient_at_that_power_factor_microvolt_per_K": {"300 K": 178, "600 K": 229, "900 K": 257}, "gap_of_these_bands_eV": 3.73}, "ground_state": {"method": "r²SCAN", "program": "dft", "energy_above_hull_meV_per_atom": 0, "magnetic_order": "none"}, "notes_on_the_results": {"notes": ["The bands have a gap of 3.73 eV, against a gap of 3.95 eV without spin–orbit coupling.", "Within 0.3 eV of their top, the valence bands have maxima at the zone-boundary point k = (0, 0.5, 0.5) (one valley, shared by 2 bands), at Γ (one valley, 0.04 eV lower), at Γ (one valley, 0.07 eV lower), at the zone-boundary point k = (0, 0.5, 0.5) (one valley, shared by 2 bands, 0.21 eV lower) and further off at other points. Here k is in the reciprocal axes of the conventional cell. Valleys with a barrier of under 15 meV between them count as one. Where two bands cross, the interpolation can make the crossing look like a valley.", "The sums count the calculated bands' states within 1.2 eV of the band edges, with BoltzTraP2's limit on the Fermi function's argument (fd._FD_XMAX) set to 60. For the second set, our script finds the mean squared velocity at each energy in bins of 0.005 meV, on up to eight randomly shifted k-meshes.", "BoltzTraP2 interpolated the bands from 519 k-points that symmetry leaves distinct, and misses further points near the edges by about 1 meV. The crystal's lattice planes lie up to 9.5 Å apart, so each k-point near a band edge was put on a line of 12 across the zone, at right angles to those planes. As a check, the sums were repeated with lines of half as many, and with a Fourier series that is smoother from one line to the next, each time with other random shifts. That changes the given tables of Seebeck coefficients and conductivities by 2% or less, with a coefficient's size taken as at least 86 μV/K and at most 500.", "The highest power factor is sought among the dopings of 10¹⁷ to 10²¹ per cm³ that give the coefficient the carriers' own sign, and leave the Fermi level within 0.5 eV of the gap. At 300, 600 and 900 K it is still rising at one of those limits.", "The remaining notes are on the crystal's structure and ground state.", "The crystal's relaxation began in space group P2_1/c with 28 atoms in the primitive cell, and ended within 0.03 Å of the higher symmetry of space group Pnma.", "Learned potentials relaxed some other structures of this formula and put them higher, and DFT didn't calculate them, so one may still be lower."]}, "run_times": {"this_property": ["r²SCAN+SOC single point with band energies, 3 runs (28 atoms, 24 k-points): from 31 s (bands at 32 k-points) to 75 s (bands at 137 k-points) on 16 vCPUs (AMD EPYC), summing to 2.3 min.", "r²SCAN+SOC single point with band energies, 2 runs (28 atoms, 24 k-points): 89 s (bands at 174 k-points) and 2.2 min (bands at 173 k-points) on 16 vCPUs (Intel Xeon).", "BoltzTraP2, band interpolation and Boltzmann transport, 3 runs (28 atoms, 20 bands): from 15 s to 17 s (both of those: 519 irreducible k-points) on 4 vCPUs (AMD EPYC), summing to 48 s.", "BoltzTraP2, band interpolation and search for valleys (28 atoms, 20 bands, 178 irreducible k-points): 3 s on 4 vCPUs (Intel Xeon).", "Together these used 99 vCPU-minutes."]}}